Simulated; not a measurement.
{"material": "amorphous Si₇₂Ca₁₆P₆Ti₆ oxide", "family": "silicate glasses and oxynitrides", "design": {"base": "Si", "second": "Ti", "second_percent": 6, "third": "P", "third_percent": 6, "fourth": "Ca", "fourth_percent": 16, "nitrogen": 0}, "nominal_atomic_percent": {"Ca": 5.57, "O": 65.16, "P": 2.09, "Si": 25.09, "Ti": 2.09}, "method": "One cell of this glass, which learned potentials quenched from the melt and DFT then relaxed. One cell's values scatter about the glass's. Springs kept the hot anions from pairing. So fast a quench leaves more disorder than a real glass has, and the composition may really crystallise or unmix. VASP then calculated the cells in r²SCAN+rVV10 at one k-point, without spin. A cell counts as relaxed if no force is over 0.15 eV/Å. A learned potential proposes how the ions follow a strain or a field, and directions in which it slides are pinned. That can leave one cell's modulus a fifth too high. The moduli are Voigt's averages, an upper bound. Neighbours are counted within 1.32 times the cation's usual distance to its three nearest anions, and their means are over the cations. The mean bond length averages each kind of bond's median. The formation energy is from the elements' crystals and molecules, whose runs had their own cutoff and k-meshes, with no correction. The electrons' responses are plain r²SCAN's. The spectrum is of independent electrons on a finer mesh, with the empty bands raised by HSE06's shift. Tauc's line is fitted where α is 30,000 to 200,000 per cm, and no gap is given where it ends well below the cells' lowest transitions. The index is at 633 nm, from ε∞ in a finite field, with that spectrum's dispersion.", "check_against_measurements": {"summary": "Against measurements on dense films and bulk glasses of oxides and oxynitrides, this method's mean error, and its root-mean-square error in a change, were: density 1% low and 5% (45 cases); Young's modulus 18% low and 21% (29 cases); index 1% high and 3% (34 cases); dielectric constant κ 3% low and 37% (76 cases); Tauc gap 13% low and 23% (31 cases, and 1 with no value). Over amorphous materials of all sorts, they were 1% high and 2% for 50 bond lengths, and 1% high and 13% for 53 coordination numbers. No formation energy or thermal conductivity was compared.", "properties": {"density": {"bar": "met", "least_change_taken_as_resolved": "12%"}, "Young's modulus": {"bar": "missed, with an error in a change of 21% (23% among films), against a bar of 11% and 64% for predicting no change", "least_change_taken_as_resolved": "26%"}, "refractive index": {"bar": "missed, with an error in a change of 4.1% among films, against a bar of 3.5% and 19% for predicting no change", "least_change_taken_as_resolved": "7%"}, "dielectric constant κ": {"bar": "missed, with an error in a change of 37% (45% among films), against a bar of 15% and 90% for predicting no change", "least_change_taken_as_resolved": "57%"}, "Tauc gap": {"bar": "missed, with an error in a change of 23%, against a bar of 9% and 39% for predicting no change", "least_change_taken_as_resolved": "26%"}, "mean bond length": {"bar": "missed, with an error in a change of 2.7% among films, against a bar of 2% and 22% for predicting no change", "least_change_taken_as_resolved": "4%"}, "mean coordination number": {"bar": "missed, with an error in a change of 13% (15% among films), against a bar of 10% and 69% for predicting no change", "least_change_taken_as_resolved": "17%"}}}, "atoms_in_the_cell": {"Ca": 6, "O": 65, "P": 2, "Si": 25, "Ti": 2}, "density_g_per_cm3": 2.494, "youngs_modulus_gpa": 56.171, "mean_coordination": 4.257, "mean_bond_length_angstrom": 1.792, "formation_energy_ev_per_atom": -3.023, "bulk_modulus_gpa": 34.999, "shear_modulus_gpa": 22.787, "failures": [], "structure_from_the_learned_potential": {"cubic_cell_side_angstrom": 11.298, "positions_angstrom": {"Ca": [[3.934, 5.365, 1.999], [10.077, 4.757, 6.476], [3.887, 7.278, 9.434], [7.68, 6.801, 8.158], [1.344, 1.518, 5.497], [1.592, 7.159, 0.115]], "O": [[3.959, 7.361, 0.431], [2.321, 4.25, 3.432], [8.567, 2.488, 11.275], [0.897, 10.879, 9.444], [8.273, 2.514, 8.67], [1.932, 3.191, 0.925], [6.255, 8.812, 0.57], [8.837, 8.83, 1.082], [8.491, 8.953, 7.432], [4.561, 11.121, 10.546], [2.022, 8.519, 9.631], [5.923, 6.464, 9.555], [1.561, 3.328, 9.623], [5.414, 1.072, 4.022], [3.621, 7.189, 7.027], [3.991, 2.632, 2.467], [0.276, 5.787, 3.909], [5.143, 7.774, 2.759], [2.873, 0.752, 1.057], [9.632, 11.111, 10.024], [6.789, 10.895, 9.258], [10.67, 9.072, 5.832], [5.5, 4.945, 0.582], [6.327, 9.836, 4.066], [8.097, 8.57, 9.905], [7.381, 4.459, 10.038], [10.875, 8.885, 8.45], [8.811, 0.131, 7.513], [10.833, 3.934, 0.216], [0.873, 10.7, 4.636], [1.015, 8.289, 4.119], [1.799, 9.018, 6.311], [7.838, 0.652, 4.8], [4.075, 8.758, 4.953], [7.61, 6.577, 0.256], [8.526, 3.181, 4.231], [10.161, 2.012, 1.935], [5.78, 11.16, 6.266], [5.482, 0.691, 1.471], [4.021, 9.754, 7.461], [0.624, 3.744, 5.249], [0.252, 1.523, 10.988], [8.737, 4.277, 1.927], [6.774, 5.085, 3.783], [4.846, 5.258, 5.658], [10.97, 7.685, 1.993], [10.778, 1.608, 8.459], [11.244, 8.917, 11.077], [4.694, 0.957, 8.296], [7.472, 5.361, 6.391], [4.01, 9.772, 1.484], [10.792, 10.399, 1.979], [0.392, 4.895, 7.909], [6.622, 2.836, 2.455], [2.186, 5.796, 9.844], [2.227, 5.746, 5.405], [9.39, 2.387, 6.389], [9.805, 6.82, 7.066], [2.085, 6.737, 2.254], [3.061, 4.672, 7.674], [1.451, 1.555, 3.02], [6.19, 2.003, 10.196], [10.327, 1.133, 4.391], [6.307, 7.344, 5.062], [3.156, 0.654, 6.166]], "P": [[0.754, 9.335, 5.204], [1.393, 4.78, 4.465]], "Si": [[5.589, 0.622, 9.583], [8.953, 1.795, 4.926], [11.012, 0.626, 9.755], [6.353, 0.003, 4.792], [7.644, 3.908, 3.078], [7.555, 2.869, 10.071], [5.497, 8.446, 4.203], [4.333, 0.054, 7.009], [0.661, 9.287, 9.589], [9.986, 8.368, 7.192], [9.573, 3.222, 0.996], [6.415, 5.711, 5.281], [2.546, 2.082, 1.927], [4.84, 8.392, 1.253], [7.689, 8.184, 0.118], [3.411, 8.7, 6.418], [0.779, 7.108, 3.03], [10.421, 9.027, 1.193], [0.842, 3.041, 11.017], [6.465, 5.603, 10.823], [3.485, 5.627, 6.46], [4.224, 11.209, 0.803], [5.402, 1.822, 2.605], [9.277, 1.607, 7.817], [1.715, 4.733, 8.739]], "Ti": [[11.08, 0.736, 2.78], [8.393, 10.2, 8.898]]}}, "structure_relaxed_by_dft": {"cubic_cell_side_angstrom": 11.253, "positions_angstrom": {"Ca": [[3.646, 5.152, 1.618], [10.112, 4.773, 6.536], [3.856, 7.371, 9.415], [7.614, 6.82, 8.078], [1.398, 1.493, 5.387], [1.439, 7.07, 0.044]], "O": [[3.848, 7.326, 0.446], [2.25, 4.166, 3.403], [8.587, 2.566, 11.156], [0.855, 10.829, 9.466], [8.143, 2.438, 8.571], [2.028, 3.24, 0.903], [6.139, 8.748, 0.507], [8.702, 8.807, 1.087], [8.352, 8.949, 7.317], [4.628, 11.014, 10.528], [1.829, 8.369, 9.472], [5.859, 6.494, 9.473], [1.585, 3.272, 9.569], [5.466, 1.114, 4.07], [3.584, 7.146, 7.013], [4.019, 2.614, 2.477], [0.233, 5.713, 3.926], [5.148, 7.774, 2.768], [2.915, 0.789, 0.991], [9.571, 11.088, 10.09], [6.831, 10.92, 9.169], [10.624, 9.137, 5.767], [5.441, 4.875, 0.483], [6.351, 9.811, 4.088], [8.046, 8.53, 9.839], [7.327, 4.469, 9.887], [10.626, 8.989, 8.414], [8.982, 0.093, 7.494], [10.857, 3.952, 0.231], [0.952, 10.628, 4.515], [0.987, 8.188, 4.112], [1.781, 8.98, 6.269], [7.871, 0.647, 4.872], [4.088, 8.746, 4.965], [7.539, 6.534, 0.223], [8.564, 3.162, 4.209], [10.089, 2.028, 1.927], [5.776, 11.1, 6.298], [5.497, 0.643, 1.528], [4.002, 9.687, 7.495], [0.645, 3.714, 5.306], [0.32, 1.509, 11.063], [8.741, 4.315, 1.912], [6.809, 5.066, 3.788], [4.854, 5.22, 5.656], [10.81, 7.648, 2.024], [10.708, 1.713, 8.607], [11.097, 8.833, 11.022], [4.657, 0.962, 8.302], [7.471, 5.312, 6.394], [3.942, 9.728, 1.503], [10.703, 10.358, 1.941], [0.442, 5.023, 8.007], [6.664, 2.818, 2.427], [2.356, 5.673, 9.927], [2.24, 5.698, 5.356], [9.46, 2.384, 6.39], [9.779, 6.862, 6.965], [1.94, 6.615, 2.162], [3.069, 4.616, 7.638], [1.452, 1.539, 2.946], [6.156, 2.008, 10.215], [10.351, 1.114, 4.365], [6.31, 7.312, 5.079], [3.143, 0.591, 6.154]], "P": [[0.767, 9.297, 5.137], [1.377, 4.727, 4.461]], "Si": [[5.596, 0.628, 9.561], [8.991, 1.793, 4.934], [10.952, 0.647, 9.83], [6.379, 0.012, 4.834], [7.667, 3.902, 3.071], [7.506, 2.879, 9.99], [5.51, 8.421, 4.212], [4.321, 0.033, 7.024], [0.53, 9.246, 9.533], [9.869, 8.42, 7.074], [9.561, 3.257, 0.978], [6.417, 5.673, 5.274], [2.583, 2.081, 1.905], [4.759, 8.334, 1.274], [7.59, 8.145, 0.089], [3.391, 8.661, 6.412], [0.69, 7.03, 3.01], [10.288, 8.979, 1.193], [0.894, 3.037, 10.985], [6.4, 5.58, 10.706], [3.484, 5.588, 6.431], [4.245, 11.146, 0.818], [5.441, 1.814, 2.625], [9.287, 1.611, 7.82], [1.793, 4.711, 8.756]], "Ti": [[11.03, 0.737, 2.718], [8.414, 10.154, 8.856]]}}, "run_times": ["melt and quench on the learned potential PET-MAD-S 1.6 (with VASP's single points, to correct its pressure), 6 runs (98 to 101 atoms): 3,796 to 10,063 s each on 4 vCPUs (AMD EPYC, Intel Xeon).", "r²SCAN+rVV10 relaxation in VASP, 6 runs (98 to 101 atoms): 311 to 2,233 s each on 16 vCPUs (AMD EPYC, Intel Xeon).", "r²SCAN response to a field in VASP, 4 runs (98 to 100 atoms): 939 to 2,693 s each on 16 vCPUs (AMD EPYC, Intel Xeon).", "r²SCAN response to a field in VASP (again, by damped steps, as the Born charges had missed their sum rule), 3 runs (98 to 100 atoms): 1,692 to 2,466 s each on 16 vCPUs (AMD EPYC, Intel Xeon).", "r²SCAN+rVV10 force constants in VASP, 4 runs (98 to 100 atoms): 541 to 4,553 s each on 16 vCPUs (AMD EPYC, Intel Xeon).", "r²SCAN+rVV10 elastic constants in VASP, 6 runs (98 to 101 atoms): 976 to 1,575 s each on 16 vCPUs (AMD EPYC, Intel Xeon).", "HSE06 levels in VASP, 4 runs (98 to 100 atoms): 145 to 193 s each on 16 vCPUs (AMD EPYC, Intel Xeon).", "r²SCAN optical spectrum in VASP, 4 runs (98 to 100 atoms): 462 to 857 s each on 16 vCPUs (AMD EPYC, Intel Xeon)."]}